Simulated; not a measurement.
{"formula": "TlAg2RhF8", "space_group": "P2/m", "property": "orbital make-up of the electronic states", "method": {"name": "r²SCAN, with Löwdin's projections of the states", "program": "our DFT code", "known_error": "In our tests on 61 crystals, our DFT code and VASP agreed within 0.05 eV on a centre and 1 point on a share nine times in ten, but another choice of orbitals often changes a share by 10 to 60% of itself, and typically moves a centre by 0.1 eV, or by 0.3 for an early metal's d and 0.7 for a metal's p."}, "notes": ["Our DFT code projects the states on free atoms' orbitals, made orthogonal by Löwdin's method, and our own script averages over energy, so counts and shares are approximate.", "A shell's centre is the mean energy of the middle 80% of its filled states, over all its element's atoms, and its marks are the means around their 10% and 90% points. Its count includes its share of the bonds, so a formally empty shell has one too.", "What a shell has below the lowest energy that is counted, as in the 2s bands of N, O and F, is left out, so its count can be short.", "Energies are from the valence-band top, and states are counted down to −12 eV, or −17 for Tl 6s. A shell may have gaps between its marks, so its centre is a mean and needn't be a level. Weight in a distant band can pull a mark far out, and the centre too.", "The shares of the highest filled and the lowest empty state are means over any states that are degenerate with them. Those within 0.3 eV can differ, since a flatter band nearby can outweigh that state.", "The rest of the states lies in shells that aren't named, such as most elements' outer s, or in no orbital, as between the atoms. Most metals' empty p shells aren't projected on, so their neighbours' counts and shares take in part of that weight.", "These states are calculated without spin–orbit coupling, which would split Tl 6p.", "The remaining notes are on the crystal's structure and ground state.", "r²SCAN puts Cu's and Ag's filled d levels too high, so such a compound's gap is typically 1 to 2 eV too narrow, and can close."], "caution": "The crystal's structure or ground state is in some doubt; see the notes after the results.", "structure": {"cell": {"a": 4.968, "b": 6.758, "c": 5.496, "beta": 92.12}, "sites": [["Tl", "1a", 0, 0, 0], ["Ag", "2l", 0.5, 0.2664, 0.5], ["Rh", "1b", 0, 0.5, 0], ["F", "2m", 0.3349, 0, 0.2477], ["F", "2n", 0.3207, 0.5, 0.222], ["F", "4o", 0.1439, 0.2779, 0.8055]], "relaxed_in": "r²SCAN", "starting_structure": "a calculated one from the Alexandria database"}, "values": {"filled_shells": {"Tl 6s": {"electrons_per_atom": 0.8, "centre_eV": -6.63, "lower_mark_eV": -7.8, "upper_mark_eV": -1.1}, "Tl 6p": {"electrons_per_atom": 0.5, "centre_eV": -5.55, "lower_mark_eV": -6.7, "upper_mark_eV": -2.8}, "Ag 4d": {"electrons_per_atom": 9.9, "centre_eV": -1.3, "lower_mark_eV": -3.0, "upper_mark_eV": -0.6}, "Rh 4d": {"electrons_per_atom": 7.0, "centre_eV": -2.23, "lower_mark_eV": -6.6, "upper_mark_eV": -0.3}, "F 2p": {"electrons_per_atom": 5.6, "centre_eV": -4.75, "lower_mark_eV": -6.6, "upper_mark_eV": -2.9}}, "shares_within_0.3_eV_of_the_valence_band_top_percent": {"Rh 4d": 44, "Ag 4d": 28, "F 2p": 26, "the rest": 1}, "shares_within_0.3_eV_of_the_conduction_band_bottom_percent": {"Tl 6s": 38, "F 2p": 26, "Rh 4d": 6, "Ag 4d": 3, "Tl 6p": 1, "the rest": 26}, "shares_of_the_highest_filled_state_percent": {"Ag 4d": 39, "Rh 4d": 31, "F 2p": 29, "the rest": 1}, "shares_of_the_lowest_empty_state_percent": {"Tl 6s": 32, "F 2p": 22, "Rh 4d": 10, "Ag 4d": 3, "the rest": 32}}, "ground_state": {"method": "r²SCAN", "program": "our DFT code", "energy_above_hull_meV_per_atom": 35, "magnetic_order": "none"}, "notes_on_the_results": {"notes": ["The remaining notes are on the crystal's structure and ground state.", "The crystal's relaxation moved far from the starting structure."]}, "run_times": {"this_property": ["Our DFT code, r²SCAN single point with density of states (12 atoms, 180 k-points, 880-point k-mesh for the density of states): 23 s on 16 vCPUs (Intel Xeon)."]}}